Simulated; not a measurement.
{"formula": "Sr2PtAuAl4", "space_group": "Amm2", "property": "electric field gradients and quadrupole couplings", "method": {"name": "r²SCAN", "program": "dft", "known_error": "These runs use's own PAW data, which differ from the ground state's."}, "notes": ["The gradients are for atoms at rest. Vzz is the tensor's principal value of largest size. A coupling is the size of eQVzz/h, for the isotope's tabulated quadrupole moment Q (Stone, IAEA, INDC(NDS)-0833, 2021). A site's number counts its element's sites in the structure's order.", "Spin–orbit coupling is left out, which can move the gradients at and beside Pt and Au. In our tests it moved some heavy elements' by next to nothing, and Bi's in Bi₂Se₃ by over half.", "We haven't compared a gradient at Pt with measurement, so the known error doesn't cover it."], "caution": "Some of these results are doubtful; see the notes after them.", "values": {"sites": {"Sr1": {"Vzz_1e21_V_per_m2": -8.06, "asymmetry": 0.85, "isotope": "87Sr", "quadrupole_coupling_size_MHz": 59.5, "highest_NQR_line_MHz": 9.3}, "Sr2": {"Vzz_1e21_V_per_m2": -6.32, "asymmetry": 0.98, "isotope": "87Sr", "quadrupole_coupling_size_MHz": 46.6, "highest_NQR_line_MHz": 7.12}, "Pt": {"Vzz_1e21_V_per_m2": 16.7, "asymmetry": 0.6}, "Au": {"Vzz_1e21_V_per_m2": 14.3, "asymmetry": 0.56, "Vzz_axis": "along c", "isotope": "197Au", "quadrupole_coupling_size_MHz": 189, "highest_NQR_line_MHz": 99.3}, "Al1": {"Vzz_1e21_V_per_m2": 3.1, "asymmetry": 0.32, "isotope": "27Al", "quadrupole_coupling_size_MHz": 11.0, "highest_NQR_line_MHz": 3.23}, "Al2": {"Vzz_1e21_V_per_m2": 2.35, "asymmetry": 0.39, "isotope": "27Al", "quadrupole_coupling_size_MHz": 8.34, "highest_NQR_line_MHz": 2.43}}}, "structure": {"cell": {"a": 7.359, "b": 4.255, "c": 11.594}, "sites": [["Sr", "2a", 0, 0, 0], ["Sr", "2b", 0.5, 0, 0.1], ["Pt", "2a", 0, 0, 0.2695], ["Au", "2b", 0.5, 0, 0.8268], ["Al", "4c", 0.1838, 0, 0.7259], ["Al", "4c", 0.3042, 0, 0.373]], "relaxed_in": "r²SCAN", "starting_structure": "a calculated one from the Open Quantum Materials Database"}, "ground_state": {"method": "r²SCAN", "program": "dft", "energy_above_hull_meV_per_atom": 19, "magnetic_order": "none"}, "notes_on_the_results": {"notes": ["By Löwdin's projections in the DFT code, Au's d orbitals hold 9.52 electrons, and dxy + dx²−y² − (dxz + dyz)/2 − dz² is −0.07, with z along the axis of Vzz. These counts move charge from anions to cations, so they compare only between sites with like neighbours, and to about 0.03 electron. A positive imbalance makes Vzz more positive, but uneven p orbitals, which aren't counted, often outweigh it.", "The gradient at Pt is what is left of large parts that cancel.", "The gradient at Au is less sure than the known error says. Those of linear gold(I) were 11 to 38% too small, and those of square-planar gold(III) up to 1.9 mm/s off, most of all where the measured one is near zero.", "At Sr1, Sr2, Pt, Al1 and Al2, a coarser mesh of k-points may change the gradient by up to a quarter, or by 0.04 × 10²¹ V/m² where it is small.", "Where the asymmetry is near 1, Vzz's sign and axis say little."]}, "run_times": {"this_property": ["r²SCAN single point with electric field gradients (8 atoms, 2,240 k-points): 67 s on 4 vCPUs (AMD EPYC).", "r²SCAN single point with electric field gradients on a coarser k-mesh as a check (8 atoms, 1,120 k-points): 76 s on 4 vCPUs (Intel Xeon).", "r²SCAN single point (8 atoms, 540 k-points): 35 s on 4 vCPUs (AMD EPYC).", "Together these used 12 vCPU-minutes."]}}